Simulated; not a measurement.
{"formula": "Sr8Pd2N", "space_group": "C2/m", "property": "relaxed structure and formation energy", "method": {"name": "r²SCAN+rVV10", "program": "dft", "known_error": "On crystals of molecules or chains in our tests, it missed measured formation enthalpies by 0.07 eV per atom and volumes by 3% on average. Its competing phases and elements may have used any of our builds. Put on one zero, their energies agreed within 0.13 meV per atom in nine of ten, but about one magnetic run in fifty ended in another state."}, "notes": ["A learned potential took the relaxation's first steps, and DFT finished it. No distortion of lower symmetry was looked for, except any that an order of spins or orbitals brings, so the crystal may be unstable against one.", "The hull is built from a list of measured and predicted phases of these elements, in the same method. Most of those were relaxed by a learned potential and then loosely by DFT, which in a few left the potential's cell as it was.", "In our tests the cohesive energies of 22 transition metals missed by 0.4 eV per atom on average, and a compound carries its elements' errors in proportion.", "The states at the Fermi level are averaged over about 0.1 eV.", "A label such as Sr1 counts that element's sites, in the structure's order.", "Our list of phases has no other structure of this formula, so none was compared."], "caution": "Some of these results are doubtful; see the notes after them.", "values": {"formation_energy_eV_per_atom": -0.392, "energy_above_hull_meV_per_atom": 51, "cohesive_energy_eV_per_atom": 3.05, "band_gap_eV": 0.0, "states_at_fermi_level_per_eV_per_atom": 0.58, "unenhanced_sommerfeld_coefficient_mJ_per_K2_per_mol_of_atoms": 1.38, "density_g_per_cm3": 3.78, "volume_Å3_per_atom": 37.05, "magnetic_order": "ferromagnetic", "kind_of_order_is_decided_in_this_method": false, "net_moment_μB_per_formula_unit": 0.86, "dimensions_of_bonding": 1, "is_polar": false, "nearest_neighbours_Å": {"Sr–N": 2.6, "Sr–Pd": 3.06}, "neighbours": {"Sr1": "1 N at 2.60 Å, 2 Pd at 3.10 Å and 5 Sr (2 at 3.65, 2 at 3.81 and 1 at 3.91 Å)", "Sr2": "2 Pd at 3.06 Å (83° apart) and 1 Sr at 3.87 Å", "Sr3": "2 Pd at 3.17 Å (79° apart) and 4 Sr (1 at 3.87, 1 at 3.91 and 2 at 4.04 Å)", "Sr4": "2 N at 2.68 Å (98° apart) and 1 Pd at 3.28 Å", "Pd": "7 Sr at 3.06 to 3.28 Å", "N": "6 Sr (2 at 2.60 and 4 at 2.68 Å) [NSr₆ octahedron, angles 82 to 98°]"}, "shortest_distances_of_other_pairs_Å": {"Sr–Sr": 3.52}, "lowest_mixture_of_other_formulas": [{"formula": "Sr7Pd3", "space_group": "Pnma", "share_of_atoms": 0.496, "formation_energy_eV_per_atom": -0.401, "structure_is_by_analogy": true}, {"formula": "Sr2N", "space_group": "R-3m", "share_of_atoms": 0.273, "formation_energy_eV_per_atom": -0.724, "structure_is_from": "the Materials Project"}, {"formula": "Sr6Pd", "space_group": "Pnma", "share_of_atoms": 0.231, "formation_energy_eV_per_atom": -0.204, "structure_is_from": "Alexandria"}], "energy_above_that_mixture_meV_per_atom": 51}, "structure": {"cell": {"a": 23.515, "b": 4.043, "c": 8.577, "beta": 91.01}, "sites": [["Sr", "4i", 0.1103, 0, 0.9941], ["Sr", "4i", 0.1153, 0, 0.5035], ["Sr", "4i", 0.2497, 0, 0.2489], ["Sr", "4i", 0.4925, 0, 0.7953], ["Pd", "4i", 0.3539, 0, 0.7487], ["N", "2a", 0, 0, 0]], "relaxed_in": "r²SCAN+rVV10", "before_relaxation": {"source": "a calculated one from the Alexandria database", "space_group": "C2/m", "cell": {"a": 23.79, "b": 4.088, "c": 8.6, "beta": 91.21}, "sites": [["Sr", "4i", 0.1094, 0, 0.9936], ["Sr", "4i", 0.1166, 0, 0.5021], ["Sr", "4i", 0.2505, 0, 0.2461], ["Sr", "4i", 0.4928, 0, 0.7931], ["Pd", "4i", 0.3524, 0, 0.7495], ["N", "2a", 0, 0, 0]]}}, "notes_on_the_results": {"notes": ["The strongest bonds, judged by their lengths, form chains, and the shortest contact between those is Sr–Sr at 4.21 Å.", "The formation energy is relative to fcc Sr (ferromagnetic in r²SCAN+rVV10, unlike the real metal; the moments lower that metal by about 8 meV per Sr atom), fcc Pd (ferromagnetic in r²SCAN+rVV10, unlike the real metal; the moments lower that metal by about 10 meV per Pd atom) and N₂ molecules.", "The magnetic order is undecided, since no order with opposed spins was tried. DFT often gives a metal weak moments that the real one lacks, so this one's may not be real.", "The Sr–Sr contact of 4.21 Å isn't counted as a bond, but is at most 5% longer than the bonds in Sr metal, so the crystal's bonding may well be three-dimensional after all."]}, "run_times": {"relaxation_and_ground_state": ["The learned potential PET-MAD, first guess at the structure, which DFT may not use (11 atoms): 12 s on 4 vCPUs (AMD EPYC).", "r²SCAN+rVV10 single point, 2 runs (11 atoms): 25 s (80 k-points, light settings) and 1.9 min (36 k-points, spin-polarised) on 4 vCPUs (Intel Xeon).", "r²SCAN+rVV10 single point, 2 runs (11 atoms, 80 k-points, spin-polarised, light settings): 10 to 14 s each on 16 vCPUs (AMD EPYC).", "r²SCAN+rVV10 relaxation, 4 runs (11 atoms): from 12 s (135 k-points, 5 steps) to 1.8 min (135 k-points, spin-polarised, 6 steps) on 16 vCPUs, summing to 3.7 min.", "r²SCAN+rVV10 single point with band energies (11 atoms, 240 k-points, bands at 172 k-points, spin-polarised): 43 s on 16 vCPUs (AMD EPYC).", "Together these used 87 vCPU-minutes."]}}